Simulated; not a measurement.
{"material": "amorphous Ge₂₉Sb₂₇S₂₈Se₁₆", "family": "selector and phase-change alloys", "design": {"base": "Ge", "second": "Se", "second_percent": 16, "third": "Sb", "third_percent": 27, "fourth": "S", "fourth_percent": 28}, "nominal_atomic_percent": {"Ge": 29.0, "S": 28.0, "Sb": 27.0, "Se": 16.0}, "method": "One cell of this glass, which learned potentials quenched from the melt and DFT then relaxed. One cell's values scatter about the glass's. The melts were cooled under a load, which was chosen to bring six trial glasses near their measured densities. So fast a quench leaves more disorder than a real glass has, and the composition may really crystallise or unmix. VASP then calculated the cells in r²SCAN+rVV10 at one k-point, without spin. A cell counts as relaxed if no force is over 0.15 eV/Å. A learned potential proposes how the ions follow a strain or a field, and directions in which it slides are pinned. That can leave one cell's modulus a fifth too high. The moduli are Voigt's averages, an upper bound. Neighbours are counted within 0.4 Å of the sum of their covalent radii but not across four-membered rings, and their means are over the atoms. The mean bond length averages each kind of bond's median. The formation energy is from the elements' crystals and molecules, whose runs had their own cutoff and k-meshes, with no correction. The electrons' responses are plain r²SCAN's. The spectrum is of independent electrons on a finer mesh, with the empty bands raised by HSE06's shift. Tauc's line is fitted where α is 100,000 to 400,000 per cm. The index is at 1550 nm, from that spectrum alone. The index leaves out the defects' absorption, below the Tauc gap or under 0.25 eV in r²SCAN. A nearly gapless cell's index can be a fifth from the others'.", "check_against_measurements": {"summary": "Against measurements on chalcogenide films and glasses, this method's mean error, and its root-mean-square error in a change, were: density 3% low and 4% (32 cases, and 1 with no value); Young's modulus 14% low and 20% (32 cases); index 7% high and 11% (18 cases); dielectric constant κ 4% high and 24% (8 cases, and 2 with no value); Tauc gap 22% low and 29% (27 cases). Over amorphous materials of all sorts, they were 1% high and 2% for 50 bond lengths, and 1% high and 13% for 53 coordination numbers. Between like materials the Tauc gap did no better than predicting no change. There were too few cases to judge dielectric constant κ. No formation energy or thermal conductivity was compared.", "properties": {"density": {"bar": "met", "least_change_taken_as_resolved": "10%"}, "Young's modulus": {"bar": "missed, with an error in a change of 20%, against a bar of 13% and 44% for predicting no change", "least_change_taken_as_resolved": "22%"}, "refractive index": {"bar": "missed, with an error in a change of 11%, against a bar of 3.5% and 22% for predicting no change", "least_change_taken_as_resolved": "13%"}, "mean bond length": {"bar": "missed, with an error in a change of 2.7% among films, against a bar of 2% and 22% for predicting no change", "least_change_taken_as_resolved": "4%"}, "mean coordination number": {"bar": "missed, with an error in a change of 13% (15% among films), against a bar of 10% and 69% for predicting no change", "least_change_taken_as_resolved": "17%"}}, "failed": {"Tauc gap, between like materials": "an error in a change of 29%, against a bar of 9% and 24% for predicting no change"}}, "atoms_in_the_cell": {"Ge": 28, "S": 27, "Sb": 26, "Se": 16}, "density_g_per_cm3": 4.573, "youngs_modulus_gpa": 29.165, "mean_coordination": 2.845, "mean_bond_length_angstrom": 2.509, "formation_energy_ev_per_atom": -0.103, "static_dielectric_constant": 19.431, "refractive_index": 3.816, "tauc_gap_ev": 0.694, "bulk_modulus_gpa": 20.041, "shear_modulus_gpa": 11.597, "electronic_dielectric_constant": 12.305, "hse06_gap_between_levels_at_gamma_ev": 0.696, "failures": [], "structure_from_the_learned_potential": {"cubic_cell_side_angstrom": 13.81, "positions_angstrom": {"Ge": [[8.954, 8.223, 1.386], [12.648, 4.06, 5.282], [10.46, 1.47, 8.991], [11.759, 6.037, 0.044], [0.208, 10.946, 2.198], [0.726, 9.992, 9.117], [4.715, 4.991, 3.244], [4.248, 4.925, 8.366], [6.473, 10.435, 2.924], [13.661, 13.581, 10.324], [2.404, 4.89, 6.539], [13.57, 8.88, 12.149], [10.945, 6.835, 10.0], [1.527, 11.738, 10.599], [7.307, 13.047, 5.397], [6.131, 13.547, 0.822], [10.863, 2.081, 0.362], [13.211, 5.685, 10.203], [6.428, 5.368, 6.138], [12.849, 3.31, 11.242], [0.893, 2.996, 6.164], [2.877, 2.389, 9.917], [6.213, 8.609, 9.989], [4.882, 1.187, 4.497], [4.84, 2.945, 0.424], [2.645, 1.268, 12.215], [7.738, 1.169, 13.43], [8.384, 11.333, 9.021]], "S": [[2.531, 4.592, 9.969], [8.199, 7.338, 7.094], [10.215, 6.948, 12.205], [3.687, 8.815, 7.241], [7.529, 12.088, 1.843], [10.039, 1.461, 6.781], [7.271, 1.12, 4.251], [13.376, 5.51, 3.744], [0.068, 11.902, 0.168], [11.183, 13.703, 0.204], [8.477, 2.252, 9.692], [7.167, 7.786, 0.094], [6.818, 13.611, 7.483], [0.202, 1.318, 12.018], [12.266, 2.861, 9.073], [4.782, 3.518, 4.951], [6.047, 4.456, 1.531], [12.505, 8.343, 0.35], [8.146, 8.997, 3.385], [2.682, 5.125, 2.436], [4.762, 9.602, 1.82], [9.214, 11.973, 5.278], [10.76, 3.062, 12.154], [6.134, 2.438, 12.457], [4.866, 12.438, 13.228], [8.803, 2.453, 1.122], [7.041, 12.451, 10.561]], "Sb": [[10.256, 12.871, 3.19], [10.691, 10.066, 0.451], [1.09, 10.764, 6.63], [0.989, 1.234, 8.275], [9.369, 13.037, 12.427], [12.572, 12.447, 6.877], [11.108, 9.904, 6.962], [7.702, 2.165, 7.298], [1.793, 10.489, 12.948], [11.972, 9.493, 9.909], [8.041, 5.775, 12.82], [13.299, 8.455, 5.856], [5.351, 10.389, 8.136], [11.098, 2.311, 4.018], [11.581, 10.349, 3.199], [1.807, 6.373, 4.364], [8.757, 5.509, 8.697], [2.52, 8.016, 9.361], [6.422, 5.965, 10.334], [0.588, 6.533, 7.849], [12.969, 0.073, 4.247], [11.006, 12.882, 9.949], [9.726, 6.631, 5.206], [3.073, 9.743, 3.66], [6.715, 10.88, 12.499], [3.839, 12.596, 9.554]], "Se": [[8.474, 9.318, 10.51], [2.746, 3.474, 13.384], [1.938, 12.094, 3.356], [2.758, 13.359, 7.309], [1.481, 1.677, 4.367], [8.275, 4.574, 4.664], [1.289, 8.795, 2.04], [11.378, 5.373, 6.834], [4.794, 9.263, 11.818], [5.311, 6.887, 4.472], [10.051, 6.156, 1.835], [0.834, 6.774, 11.818], [5.553, 11.458, 4.864], [4.381, 1.027, 1.914], [4.747, 2.525, 8.412], [12.446, 2.977, 1.793]]}}, "structure_relaxed_by_dft": {"cubic_cell_side_angstrom": 13.857, "positions_angstrom": {"Ge": [[8.99, 8.276, 1.497], [12.701, 4.186, 5.277], [10.486, 1.32, 8.721], [11.817, 6.066, 0.16], [0.265, 11.03, 2.248], [0.66, 9.862, 9.249], [4.768, 5.109, 3.284], [4.187, 4.964, 8.501], [6.515, 10.503, 2.914], [13.791, 13.609, 10.205], [2.824, 4.424, 6.284], [13.632, 8.856, 12.292], [10.98, 6.82, 10.185], [1.514, 11.693, 10.624], [7.41, 13.183, 5.253], [6.285, 13.63, 0.924], [11.009, 2.159, 0.149], [13.256, 5.721, 10.284], [6.481, 5.447, 6.364], [12.849, 3.301, 10.93], [0.898, 2.847, 6.016], [2.989, 2.328, 10.052], [6.226, 8.677, 10.119], [4.818, 1.064, 4.438], [4.789, 2.916, 0.528], [2.58, 1.228, 12.352], [7.77, 1.282, 13.557], [8.445, 11.34, 8.922]], "S": [[2.456, 4.499, 10.061], [8.059, 7.237, 7.266], [10.224, 6.998, 12.373], [3.611, 8.774, 7.302], [7.686, 12.076, 1.837], [9.958, 1.606, 6.551], [7.182, 1.193, 4.08], [13.622, 5.56, 3.794], [0.045, 11.908, 0.185], [11.163, 13.823, 13.751], [8.545, 2.05, 9.602], [7.229, 7.883, 0.141], [6.809, 13.682, 7.33], [0.162, 1.43, 11.888], [12.227, 2.789, 8.825], [4.603, 3.459, 4.867], [6.096, 4.368, 1.641], [12.572, 8.377, 0.505], [8.132, 9.036, 3.47], [2.805, 5.562, 2.444], [4.775, 9.71, 1.819], [9.365, 12.183, 5.176], [10.873, 3.279, 12.046], [6.079, 2.451, 12.6], [5.141, 12.596, 13.213], [8.983, 2.662, 0.99], [7.025, 12.489, 10.342]], "Sb": [[10.565, 13.13, 3.178], [10.763, 10.082, 0.544], [0.856, 10.66, 6.757], [1.244, 1.21, 8.245], [9.263, 13.454, 12.136], [12.088, 11.867, 6.88], [10.861, 9.312, 7.261], [7.631, 2.191, 7.268], [1.839, 10.544, 13.044], [11.962, 9.427, 10.058], [8.048, 5.819, 12.973], [13.249, 8.256, 6.117], [5.316, 10.315, 8.148], [11.013, 2.848, 3.716], [11.7, 10.5, 3.246], [1.959, 6.415, 4.623], [8.828, 5.471, 8.897], [2.571, 7.924, 9.452], [6.445, 6.023, 10.472], [0.686, 6.331, 7.954], [12.489, 0.663, 4.936], [11.205, 12.716, 9.555], [9.674, 6.752, 5.325], [3.147, 9.82, 3.701], [7.034, 11.111, 12.463], [3.875, 12.553, 9.57]], "Se": [[8.556, 9.387, 10.445], [2.68, 3.443, 13.541], [2.02, 12.163, 3.397], [2.894, 13.379, 7.246], [1.022, 1.479, 4.083], [8.228, 4.643, 4.795], [1.274, 8.84, 2.206], [11.412, 5.518, 6.886], [4.895, 9.493, 11.899], [5.33, 6.929, 4.651], [10.099, 6.221, 1.979], [0.758, 6.632, 12.04], [5.66, 11.549, 4.869], [4.298, 0.911, 1.886], [4.982, 2.617, 8.761], [12.631, 2.986, 1.633]]}}, "run_times": ["melt and quench on a learned NEP in LAMMPS, and an anneal on PET-MAD-S 1.6, 6 runs (97 to 103 atoms): 868 to 1,138 s each on 4 vCPUs (AMD EPYC, Intel Xeon).", "r²SCAN+rVV10 relaxation in VASP, 6 runs (97 to 103 atoms): 619 to 1,258 s each on 16 vCPUs (AMD EPYC, Intel Xeon).", "r²SCAN response to a field in VASP, 4 runs (97 to 103 atoms): 1,837 to 5,223 s each on 16 vCPUs (AMD EPYC, Intel Xeon).", "r²SCAN+rVV10 force constants in VASP, 4 runs (97 to 103 atoms): 433 to 764 s each on 16 vCPUs (AMD EPYC, Intel Xeon).", "r²SCAN+rVV10 elastic constants in VASP, 6 runs (97 to 103 atoms): 693 to 2,705 s each on 16 vCPUs (AMD EPYC, Intel Xeon).", "HSE06 levels in VASP, 4 runs (97 to 103 atoms): 154 to 280 s each on 16 vCPUs (AMD EPYC, Intel Xeon).", "r²SCAN optical spectrum in VASP, 4 runs (97 to 103 atoms): 462 to 728 s each on 16 vCPUs (AMD EPYC, Intel Xeon)."]}